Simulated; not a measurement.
{"formula": "AuInCl4", "space_group": "I-4", "property": "relaxed structure and formation energy", "method": {"name": "r²SCAN+rVV10", "program": "our DFT code"}, "notes": ["The values with spin–orbit coupling rest on a further run, with no atom moved. All the others leave it out. In our tests on six compounds, our DFT code and VASP differed by 0.01 eV per atom on average in the coupling's effect on the formation energy.", "The hull is built from a list of measured and predicted phases of these elements, in the same method. Most of those were relaxed by a learned potential and then loosely by DFT, which in a few left the potential's cell as it was.", "In our tests the cohesive energies of 22 transition metals missed by 0.4 eV per atom on average, and a compound carries its elements' errors in proportion.", "The formation energy is relative to fcc Au, fcc In and Cl₂ molecules.", "Our list of phases has no other structure of this formula, so none was compared.", "In our tests on compounds of Rh, Ir, Pd, Pt or Au with oxygen or a halogen, the gap in r²SCAN+rVV10 was typically 30 to 50% narrower than HSE06's, which may itself be too wide.", "With spin–orbit coupling a gap in r²SCAN+rVV10 is usually too narrow, so it needn't be nearer the real one than the gap without."], "values": {"formation_energy_eV_per_atom": -0.876, "energy_above_hull_meV_per_atom": 203, "cohesive_energy_eV_per_atom": 2.83, "band_gap_eV": 1.94, "gap_is_direct": false, "least_direct_gap_eV": 2.0, "density_g_per_cm3": 4.62, "volume_Å3_per_atom": 27.18, "magnetic_order": "none", "formation_energy_with_spin_orbit_eV_per_atom": -0.861, "band_gap_with_spin_orbit_eV": 1.64, "least_direct_gap_with_spin_orbit_eV": 1.7, "dimensions_of_bonding": 3, "is_polar": false, "nearest_neighbours_Å": {"In–Cl": 2.39, "Au–Cl": 2.55}, "neighbours": {"Au": "4 Cl at 2.55 Å [AuCl₄ tetrahedron]", "In": "4 Cl at 2.39 Å [InCl₄ tetrahedron]", "Cl": "1 In at 2.39 Å and 1 Au at 2.55 Å (In–Cl–Au 103°)"}, "shortest_distances_of_other_pairs_Å": {"Au–In": 3.86}, "lowest_mixture_of_other_formulas": [{"formula": "InCl3", "space_group": "C2/m", "share_of_atoms": 0.667, "formation_energy_eV_per_atom": -1.461, "structure_is_by_analogy": true}, {"formula": "AuCl2", "space_group": "P-1", "share_of_atoms": 0.25, "formation_energy_eV_per_atom": -0.421, "structure_is_from": "the Materials Project"}, {"formula": "Au", "share_of_atoms": 0.083}], "energy_above_that_mixture_meV_per_atom": 203}, "structure": {"cell": {"a": 5.472, "c": 10.893}, "sites": [["Au", "2a", 0, 0, 0], ["In", "2c", 0, 0.5, 0.25], ["Cl", "8g", 0.281, 0.2703, 0.1285]], "relaxed_in": "r²SCAN+rVV10", "before_relaxation": {"source": "a guess, made by putting other elements into a structure that a learned potential had relaxed, and scaling its cell", "space_group": "I-4", "cell": {"a": 5.988, "c": 10.804}, "sites": [["Au", "2a", 0, 0, 0], ["In", "2c", 0, 0.5, 0.25], ["Cl", "8g", 0.2225, 0.246, 0.1201]]}}, "notes_on_the_results": {"notes": ["DFT reaches this structure both by itself and after a learned potential has taken the relaxation's first steps. No distortion of lower symmetry was looked for, except any that an order of spins or orbitals brings, so the crystal may be unstable against one.", "Through its 4 Cl, Au shares corners with 4 In. Through its 4 Cl, In shares corners with 4 Au.", "No moments survive from a start with parallel spins.", "The band gap is indirect, from the zone-boundary point k = (0.5, 0.5, 0) to Γ. The least direct gap lies at Γ. Here k is in the reciprocal axes of the conventional cell."], "on_the_method": {"known_error": "On compounds with a large volume per atom in our tests, it missed measured formation enthalpies by 0.06 eV per atom and volumes by 1.7% on average. Its competing phases and elements may have used any of our builds. Put on one zero, their energies agreed within 0.13 meV per atom in nine of ten, but about one magnetic run in fifty ended in another state."}}, "run_times": {"relaxation_and_ground_state": ["The learned potential PET-MAD, first guess at the structure, which DFT may not use (6 atoms): 14 s on 4 vCPUs (AMD EPYC).", "Our DFT code, r²SCAN+rVV10 single point, 4 runs (6 atoms): from 8 s (36 k-points) to 14 s (245 k-points) on 4 vCPUs, summing to 45 s.", "Our DFT code, r²SCAN+rVV10 relaxation, 4 runs (6 atoms): from 8 s (32 k-points, 6 steps) to 25 s (4×4×4 k-mesh, 7 steps) on 4 vCPUs, summing to 51 s.", "Our DFT code, r²SCAN+rVV10 single point with band energies, 2 runs (6 atoms, 75 k-points): 8 s (bands at 8 k-points) and 10 s (bands at 81 k-points) on 4 vCPUs.", "Our DFT code, r²SCAN+rVV10+SOC single point with band energies (6 atoms, 36 k-points, bands at 10 k-points): 17 s on 4 vCPUs (Intel Xeon).", "Our DFT code, r²SCAN+rVV10+SOC single point with band energies (6 atoms, 36 k-points, with a search for the band edges over many further k-points): 10 s on 16 vCPUs (Intel Xeon).", "Together these used 12 vCPU-minutes."]}}